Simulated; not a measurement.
{"formula": "Ca5CuO6", "space_group": "C2/m", "property": "electronic permittivity and Born charges", "method": {"name": "HSE06 perturbation theory, with the ions held, on the structure from r²SCAN, in its magnetic order", "program": "dft", "known_error": "In our tests of HSE06 on 15 magnetic insulators, beside four in which it gave no value or didn't finish, the electronic permittivity was typically 6% from the measured one, and no crystal's mean error was much over 10%, except in two compounds of Eu, whose values were 20 and 51% too high."}, "notes": ["The indices and the reflectance, at normal incidence, hold well below the gap and above the vibrations, and the polarisability is by Clausius and Mossotti's relation. A single permittivity is a mean over directions, and the single index and the reflectance follow from the mean electronic permittivity. The principal indices are listed lowest first, and the birefringence is their spread.", "Tensors have x along a and y in the plane of a and b, and a Born tensor is that of the atom at its site's listed position, with a row for each direction of the field. An element's sites are numbered in the structure's order.", "The structure's stability wasn't tested in HSE06.", "The remaining notes are on the crystal's structure and ground state.", "r²SCAN can choose the wrong magnetic order, or give one to a crystal that really has none."], "caution": "Some of these results are doubtful; see the notes after them.", "structure": {"cell": {"a": 5.713, "b": 10.109, "c": 5.704, "beta": 107.64}, "sites": [["Ca", "2a", 0, 0, 0], ["Ca", "4g", 0, 0.3359, 0], ["Ca", "4h", 0, 0.1698, 0.5], ["Cu", "2d", 0, 0.5, 0.5], ["O", "4i", 0.2747, 0, 0.7223], ["O", "8j", 0.2428, 0.1662, 0.2427]], "relaxed_in": "r²SCAN", "starting_structure": "a calculated one from the Alexandria database"}, "values": {"electronic_permittivity": 3.69, "refractive_index": 1.92, "principal_refractive_indices": [1.906, 1.915, 1.944], "birefringence": 0.038, "reflectance_below_the_gap": 0.1, "electronic_polarisability_Å3_per_formula_unit": 17.7, "electronic_permittivity_tensor": [[3.74, 0, -0.05], [0, 3.63, 0], [-0.05, 0, 3.71]], "born_charges_e": [{"site": "Ca1", "mean": 2.44, "tensor": [[2.49, 0, 0.05], [0, 2.31, 0], [0.04, 0, 2.52]]}, {"site": "Ca2", "mean": 2.35, "tensor": [[2.2, 0, -0.14], [0, 2.33, 0], [-0.05, 0, 2.52]]}, {"site": "Ca3", "mean": 2.32, "tensor": [[2.51, 0, -0.01], [0, 2.32, 0], [-0.08, 0, 2.12]]}, {"site": "Cu", "mean": 2.09, "tensor": [[2.18, 0, -0.1], [0, 1.97, 0], [-0.11, 0, 2.1]]}, {"site": "O1", "mean": -2.23, "tensor": [[-2.37, 0, 0.25], [0, -2.09, 0], [0.24, 0, -2.23]]}, {"site": "O2", "mean": -2.35, "tensor": [[-2.34, 0.05, -0.04], [0.02, -2.35, 0.06], [-0.04, 0.05, -2.36]]}]}, "ground_state": {"method": "r²SCAN", "program": "dft", "energy_above_hull_meV_per_atom": 94, "magnetic_order": "antiferromagnetic", "kind_of_order_is_decided_in_this_method": false}, "notes_on_the_results": {"notes": ["Where the gap without exact exchange is narrow or closed, as it is here, HSE06's electronic permittivity can be far off.", "The remaining notes are on the crystal's structure and ground state.", "The magnetic order is undecided, since the lowest states are too close to rank with confidence.", "The gap depends on the order: in r²SCAN and on the same k-points, another state, with a net moment of 1.0 μB per formula unit, has a gap that is 0.10 eV narrower.", "Without a U, the gap in r²SCAN of a compound with moments on an open d shell can be several times too narrow."]}, "run_times": {"this_property": ["HSE06 single point (24 atoms, 30 k-points, spin-polarised): 57 s on 16 vCPUs (AMD EPYC).", "HSE06 DFPT permittivity and Born charges with their ground state (24 atoms, 30 k-points, spin-polarised): 31 min on 32 vCPUs (AMD EPYC).", "Together these used 17 vCPU-hours."]}}